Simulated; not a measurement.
{"formula": "IrZn8", "space_group": "I4/mmm", "property": "Bader charges", "method": {"name": "r²SCAN, with Bader's analysis of the density", "program": "our DFT code", "known_error": "In our tests on over 100 crystals, our DFT code's and VASP's mean charges of an element differed by 0.01 e in the median, and by about 0.3 e at most, in perchlorates, where our DFT code's match a calculation with all the electrons."}, "notes": ["Sites are numbered by element in the order of the structure's list, and are given only where an element's atoms differ by 0.05 e or more.", "A Bader charge is not an oxidation state: in a salt it's usually smaller, and in an alloy it also counts how the atoms share the space.", "Our own script averages the atoms' charges, and gives any maximum of the density on a bond between two like atoms of a non-metal or metalloid to those atoms.", "Electrons between the atoms, as in an electride, count as an atom's unless the density has a maximum there.", "The values leave out spin–orbit coupling."], "values": {"mean_charges_e": {"Ir": -1.06, "Zn": 0.13}, "charges_of_unlike_sites_e": {"Zn1": 0.22, "Zn2": 0.04}, "mean_basin_volumes_Å3": {"Ir": 19.9, "Zn": 13.1}}, "structure": {"cell": {"a": 8.157, "c": 3.741}, "sites": [["Ir", "2a", 0, 0, 0], ["Zn", "8h", 0.3351, 0.3351, 0], ["Zn", "8i", 0.3322, 0, 0]], "relaxed_in": "r²SCAN", "starting_structure": "a calculated one from the Alexandria database"}, "ground_state": {"method": "r²SCAN", "program": "our DFT code", "energy_above_hull_meV_per_atom": 82, "magnetic_order": "none"}, "run_times": {"this_property": ["Our DFT code, r²SCAN single point with Bader charges (9 atoms, 648 k-points): 25 s on 4 vCPUs (Intel Xeon)."]}}